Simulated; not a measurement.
{"property": "capture of carriers at a defect's level", "host": "4H-SiC", "formula": "SiC", "space_group": "P6_3mc", "defect": "As on a site of Si next to Cl on a site of C", "symbol": "As_Si–Cl_C", "level": "(+3/+2)", "lies_on": "the hexagonal site of Si and the quasi-cubic site of C", "series": ["Capture at the levels of As_Si–Cl_C in 4H-SiC", "Capture at the (+3/+2) level of As_Si in 4H-SiC, alone and with a neighbouring defect", "Capture at the (+3/+2) level of Cl_C in 4H-SiC, alone and with a neighbouring defect"], "method": "Every value is calculated by DFT, and not measured, in our plane-wave PAW DFT code. Each is under its method's name: the screened hybrid HSE06; DD-r²SCAN, which is r²SCAN with a share of 1/ε∞ = 0.151 of unscreened exact exchange; the middle-range hybrid HISS; or plain r²SCAN, whose gap is too narrow. The cell has 160 sites, on r²SCAN's lattice, with a shifted 2×2×2 k-mesh and smooth cutoffs centred on 390 eV (HSE06, DD-r²SCAN, HISS and r²SCAN). Each charge's start came from a search of many sites, shapes and spins in r²SCAN and HSE06, on an earlier build. HSE06 relaxed those starts. To find two states that a downhill path joins, one charge's structure is then given the other charge and relaxed. Each method relaxed both states at those spins, and followed each along the line through the minima, with closed shells kept unpolarised. Lower electronic states were searched for at both minima's structures, and not at the other points. The points take a looser SCF tolerance than the default, which moved a test's energy by under 0.2 meV. Where the carrier leaves its orbital on the defect, the difference of the two curves is extended as a straight line. Levels have Kumagai and Oba's correction (Phys. Rev. B 89, 195205), and count from that method's own band edges. The ions beyond the cell are added, as a second vibration that a point charge displaces, to the relaxation energies, Huang–Rhys factors, light, barriers and cross-sections. Cross-sections follow Alkauskas, Yan and Van de Walle (Phys. Rev. B 90, 075202), on each method's anharmonic curves. All take HSE06's electron–phonon coupling with the bands within 26 meV of the edge, uncorrected for the cell's charge, and a point charge's Sommerfeld factor at HSE06's harmonic mean mass. That analysis is by our own code. There is no spin–orbit coupling, dispersion term, vibrational entropy or narrowing of the gap by vibrations.", "lab_check": {"result": "This kind missed most of the marks that were set before it was compared with measurements. Only its levels passed. The figures are HSE06's, mostly for Si, Ge and GaN, and no gate oxide or silicon nitride was checked.", "levels": "Passed in HSE06 and DD-r²SCAN, and missed in the other two. 55 of 57 were found, and missed by 0.13 eV on average (10% of the gap), and by up to 0.67. DD-r²SCAN's missed by 0.13, HISS's by 0.18 and r²SCAN's by 0.28. Differences within a host missed by 0.14 eV, which is 90% of their mean size, though those over 0.2 eV had the right sign in 93% of pairs. The only three in oxides (Ga₂O₃ and ZnO) were all about 0.4 eV too shallow (34 to 71% of their depth). HSE06's gaps of GaN and AlN are 8% too narrow, and the other hybrids' 5 to 16% too wide. Oxides' gaps may be further off.", "relaxation_energies": "Missed. 20 were too large by 0.17 eV on average (53% of the measured mean), as an offset and not a factor, and the other hybrids' were larger still. In GaN about 0.07 eV of that comes from how the measured ones are defined. Changes within a host were good to 28%, and those over 0.1 eV had the right sign in 96% of pairs. Ten phonon energies were 37% too low, largely as they leave out the ions beyond the cell.", "light": "Missed. All 16 energies were too low, by 0.45 eV on average (17%; DD-r²SCAN's missed by 12% and HISS's by 11%) and by up to 1.3 in ZnO, though changes over 0.2 eV within a host all had the right sign. Ten widths in GaN were within 11% on average, but their order was unreliable.", "cross_sections": "Missed badly. 30 of 44 got a value. The 16 that release under three times their relaxation energy were off by a median factor of 10, and by up to 10⁵. The other 14 were off by a median factor of about 6,000, and by up to 10¹⁰ or more, nearly all too low, as were all 7 at attractive centres.", "barriers": "Missed. The cross-sections' own had a value for only 11, which missed by 0.02 eV on average, or as much as their size. Of the 16 classical barriers on the curves, 8 were under 0.1 eV, and the rest were 0.12 to 2.3 eV. So a high barrier or a small cross-section here doesn't show that the real capture is slow."}, "known_error": "A random sample, of 69 levels of 25 defects, was repeated in HSE06 in a cell about twice as large, at one k-point. In gaps over 2 eV the levels moved by 0.3% of the gap on average, the relaxation energies by 1.5% of their mean and the barriers by 5% of theirs. In narrower gaps those were 1.3%, 7% and 27%, the last mostly in a few cases. Cross-sections typically moved under twofold, but at worst by over 10⁵ (in Ge). By the later, fuller set of those repeats, about one in nine distances between the minima, and one in seven Huang–Rhys factors, moved by 10% or more. Searching 26 crossings in all coordinates changed their barriers by about 20% of their mean, and lowered 5 by over 0.1 eV. In a small cell, VASP's HSE06 repeated 172 sums of the two relaxation energies to 0.3% of their mean in the wider gaps, and to 0.5% in the narrower. In one more it ended in another electronic state, and was 55% higher. A barrier that rests on an extended curve is rough. Searching 61 defects again, with three times the random moves, found a lower state at 7 of their 183 stable charges (4%).", "definitions": "Q is the mass-weighted distance along the straight line from the higher charge's minimum (x = 0) to the lower's (x = 1). A charge's relaxation energy is its energy at the other's structure above its own minimum. Its phonon energy is from the cell's curvature along Q about that minimum, and its Huang–Rhys factor counts the phonons in its relaxation. A barrier on the curves is the least classical energy at which the two states meet, with the carrier at its band's edge. Tunnelling or a crossing off the line can make a real activation energy far lower, and a repulsive centre's field adds to it. Marcus's is (released − λ)²/4λ, for the mean relaxation energy λ, where the two are within twofold. A capture is inverted if it releases more than the final charge's relaxation energy. Light's energies are vertical ones, between the level and that band's edge. They're given where they lie in the gap and both charges keep the carrier on the defect, and don't show that it glows. A width is at half height, for a Gaussian. It takes one vibration along the line for all those in the cell, and so is narrower than they would give wherever soft and stiff ones both take part. A cross-section is for direct capture by many phonons alone, into one final structure, and is the coefficient over √(3kT/m), with the density-of-states mass. It leaves out capture through excited or hydrogen-like states, other vibrations, Auger capture and light, so a real one can be far larger. The carrier is taken to be in its band, though many oxides trap holes by themselves. A host's atom between the sites, with an empty site beside it, has sometimes just swung aside by about 1 Å, with its bonds whole. A small v is a vacancy.", "notes_with_values_in_HSE06_unless_they_name_another_method": ["Some of these results are doubtful; see the notes after them."], "band_gap_eV": {"HSE06": 3.14, "DD-r²SCAN": 3.5, "HISS": 3.68, "r²SCAN": 2.61}, "level_above_valence_band_eV": {"HSE06": 0.86, "DD-r²SCAN": 1.03, "HISS": 1.19, "r²SCAN": 0.5}, "distance_between_the_minima_u½Å": {"HSE06": 2.05, "DD-r²SCAN": 2.11, "HISS": 2.03, "r²SCAN": 2.12}, "longest_move_of_an_atom_Å": {"HSE06": 0.22, "DD-r²SCAN": 0.23, "HISS": 0.22, "r²SCAN": 0.23}, "part_of_each_relaxation_energy_from_ions_beyond_the_cell_eV": 0.09, "states": [{"charge": 3, "net_spin_μB": 1, "structure_in_HSE06": "One As lies 0.62 Å from a 4-fold site of Si, with 3 C at 1.88 Å and 1 Cl at 2.61 Å. One Cl lies on a 4-fold site of C, with 3 Si at 2.23 to 2.30 Å and 1 As at 2.61 Å. Those two atoms are 2.61 Å apart.", "relaxation_energy_eV": {"HSE06": 0.53, "DD-r²SCAN": 0.56, "HISS": 0.59, "r²SCAN": 0.52}, "phonon_energy_meV": {"HSE06": 26, "DD-r²SCAN": 26, "HISS": 28, "r²SCAN": 24}, "Huang_Rhys_factor": {"HSE06": 18.0, "DD-r²SCAN": 19.0, "HISS": 19.0, "r²SCAN": 18.0}}, {"charge": 2, "net_spin_μB": 0, "structure_in_HSE06": "One As lies 0.85 Å from a 4-fold site of Si, with 3 C at 1.90 to 1.92 Å and 2 Si at 2.47 Å. One Cl lies on a 4-fold site of C, with 3 Si at 2.23 to 2.28 Å and 1 As at 2.77 Å. Those two atoms are 2.77 Å apart.", "relaxation_energy_eV": {"HSE06": 0.51, "DD-r²SCAN": 0.54, "HISS": 0.57, "r²SCAN": 0.5}, "phonon_energy_meV": {"HSE06": 35, "DD-r²SCAN": 35, "HISS": 37, "r²SCAN": 34}, "Huang_Rhys_factor": {"HSE06": 13.0, "DD-r²SCAN": 14.0, "HISS": 14.0, "r²SCAN": 13.0}}], "electron_capture": {"reaction": "As_Si–Cl_C(+3) + e⁻ → As_Si–Cl_C(+2)", "centre": "attractive", "energy_released_eV": {"HSE06": 2.28, "DD-r²SCAN": 2.47, "HISS": 2.49, "r²SCAN": 2.11}, "barrier_on_the_curves_eV": {"HSE06": "not found, as the level stops moving", "DD-r²SCAN": "not found, as the level stops moving", "HISS": "not found, as the level stops moving", "r²SCAN": "not found, as the level stops moving"}, "Marcus's_barrier_eV": {"HSE06": 1.47, "DD-r²SCAN": 1.66, "HISS": 1.58, "r²SCAN": 1.26}, "emitted_light_eV": {"HSE06": 1.77, "DD-r²SCAN": 1.92, "HISS": 1.93, "r²SCAN": 1.61}, "its_width_at_0_K_eV": {"HSE06": 0.33, "DD-r²SCAN": 0.33, "HISS": 0.34, "r²SCAN": 0.32}, "absorbed_light_that_frees_the_carrier_eV": {"HSE06": 2.81, "DD-r²SCAN": 3.03, "HISS": 3.09}, "no_cross_section": "The curves give none."}, "hole_capture": {"reaction": "As_Si–Cl_C(+2) + h⁺ → As_Si–Cl_C(+3)", "centre": "repulsive", "energy_released_eV": {"HSE06": 0.86, "DD-r²SCAN": 1.03, "HISS": 1.19, "r²SCAN": 0.5}, "barrier_on_the_curves_eV": {"HSE06": 0.06, "r²SCAN": 0.0}, "Marcus's_barrier_eV": {"HSE06": 0.06, "DD-r²SCAN": 0.1, "HISS": 0.16, "r²SCAN": 0.0}, "emitted_light_eV": {"HSE06": 0.33, "DD-r²SCAN": 0.47, "HISS": 0.59}, "its_width_at_0_K_eV": {"DD-r²SCAN": 0.38, "HISS": 0.39}, "absorbed_light_that_frees_the_carrier_eV": {"HSE06": 1.37, "DD-r²SCAN": 1.58, "HISS": 1.75, "r²SCAN": 0.99}, "doubts_on_the_cross_section": "A point charge overstates the repulsion of so heavy or weakly screened a carrier.", "direct_multiphonon_cross_section_at_300_K_cm²": {"HSE06": 7.4e-22, "DD-r²SCAN": 2.3e-22, "HISS": 6.8e-23, "r²SCAN": 2.9e-21}, "its_range_among_the_hybrids_in_decades": 1.0, "in_HSE06": {"coupling_eV_per_u½Å": 0.0028, "coupling_taken_at": "As_Si–Cl_C(+3)", "Sommerfeld_factor_at_300_K": 2.2e-05, "coefficient_at_300_K_cm³_per_s": 6.8e-15, "cross_section_cm²": {"150 K": 2.2e-23, "450 K": 4.2e-21}, "its_activation_energy_near_300_K_eV": 0.12}}, "agreement_between_methods": {"the_level_lies": {"in the gap's lower half": "HSE06, DD-r²SCAN, HISS and r²SCAN"}, "the_electron's_capture_is": {"inverted": "HSE06, DD-r²SCAN, HISS and r²SCAN"}, "the_hole's_capture_is": {"inverted": "HSE06, DD-r²SCAN and HISS", "not inverted": "r²SCAN"}, "range_of_λ_among_the_hybrids_as_percent_of_its_mean": 10}, "atoms_in_HSE06": {"orbital_that_takes_the_carrier": "By Löwdin's projections at x = 0.5 and one k-point, which can make like atoms differ, it has 49% on As1 (mostly p), and 4% on the half of the atoms that is furthest from the defect.", "bonds_and_near_distances_that_change_most_Å_from_+3_to_+2": ["Si5–As1 2.674 → 2.473", "Si4–As1 2.674 → 2.474", "As1–Cl1 2.615 → 2.767", "C3–As1 1.882 → 1.915", "C2–As1 1.881 → 1.915", "Si6–C2 1.896 → 1.863"], "columns": "atom | place at x = 0, in Å from the defect's middle | move to x = 1, in Å | moments at x = 0 and 1, in μB | Bader charges likewise", "nearest_atoms": ["As1 | 1.06 0.61 0.45 | 0.18 0.10 0.07 | 0.42 0.00 | 1.07 0.74", "Cl1 | -1.06 -0.61 -0.45 | 0.05 0.03 0.03 | 0.06 0.00 | -0.88 -0.90", "C1 | 0.58 0.33 2.25 | -0.02 -0.01 0.00 | 0.03 0.00 | -2.28 -2.36", "C2 | 2.19 -0.62 -0.42 | -0.01 -0.03 -0.02 | 0.04 0.00 | -2.29 -2.38", "C3 | 0.56 2.20 -0.42 | -0.04 0.00 -0.02 | 0.04 0.00 | -2.29 -2.38", "Si1 | -2.83 0.48 0.36 | 0.01 -0.01 -0.01 | 0.01 0.00 | 2.85 2.85", "Si2 | -1.00 -2.69 0.36 | 0.00 0.02 -0.01 | 0.01 0.00 | 2.85 2.85", "Si3 | -1.00 -0.57 -2.75 | 0.00 0.00 0.04 | 0.01 0.00 | 2.86 2.86", "Si4 | 2.14 3.05 0.26 | -0.01 -0.04 0.00 | 0.05 0.00 | 2.85 2.84", "Si5 | 3.71 0.33 0.26 | -0.04 0.01 0.00 | 0.05 0.00 | 2.85 2.84", "Si6 | 2.11 -0.56 -2.31 | -0.01 -0.01 0.01 | 0.01 0.00 | 2.88 2.89"]}, "curves_in_HSE06": {"columns": "x | Q in u½Å | the cell's energy in eV above its own minimum, of As_Si–Cl_C(+3) | of As_Si–Cl_C(+2). Brackets mark a point that the curve leaves out, as one charge's electrons are changing their state there or before it, and a dash one that wasn't obtained.", "points": ["-2.75 | -5.63 | 2.627 | –", "-2.20 | -4.51 | 1.501 | (2.490)", "-1.51 | -3.09 | 0.618 | (1.566)", "-0.61 | -1.24 | 0.103 | 0.837", "0.00 | 0.00 | 0.000 | 0.422", "0.25 | 0.51 | 0.023 | 0.263", "0.50 | 1.02 | 0.099 | 0.129", "0.75 | 1.54 | 0.237 | 0.035", "1.00 | 2.05 | 0.446 | 0.000", "1.51 | 3.09 | 1.112 | 0.178", "1.92 | 3.93 | 1.904 | 0.624", "2.34 | 4.80 | 2.979 | 1.414", "2.78 | 5.69 | (4.349) | 2.608"]}, "host_crystal": {"primitive_cell_Å": ["3.0779 0.0000 0.0000", "-1.5390 2.6655 0.0000", "0.0000 0.0000 10.0772"], "supercell_matrix": [[0, 4, 0], [2, -1, -1], [-5, -2, 0]], "nearest_image_Å": 12.3, "means_over_directions_in_r²SCAN": {"optical_permittivity": 6.64, "static_permittivity": 10.0, "mean_longitudinal_optical_phonon_meV": 121}, "masses_of_one_band_and_valley_in_HSE06": {"electron": {"density_of_states": 0.35, "harmonic_mean": 0.34}, "hole": {"density_of_states": 1.6, "harmonic_mean": 0.68}}}, "notes_on_the_results": {"notes_with_values_in_HSE06_unless_they_name_another_method": ["In the search for starts this pair at +3 lay above its separated parts at every Fermi level, so there it isn't bound, and would last only while they can't move.", "In HSE06, DD-r²SCAN, HISS and r²SCAN the level stops moving along the line before it reaches the conduction band. An excited state, which an extended curve may follow, or other motions could still take it there, so this doesn't show that electrons are captured slowly."]}, "run_times": ["HSE06 relaxation and search for lower electronic states in our DFT code, 3 runs (160 atoms): 19 to 30 s each on one H100.", "HSE06 in our DFT code: both charges' relaxations, the points of both curves, and the searches for lower electronic states (160 atoms): 172 s on one H100.", "HSE06 relaxation of the perfect supercell, and band edges in the primitive cell, in our DFT code (160 atoms): 12 s on one H200.", "HSE06 electron–phonon couplings with the band edges in our DFT code (160 atoms): 114 s on one H100.", "DD-r²SCAN in our DFT code: both charges' relaxations, the points of both curves, and the searches for lower electronic states (160 atoms): 215 s on one H100.", "DD-r²SCAN relaxation of the perfect supercell, and band edges in the primitive cell, in our DFT code (160 atoms): 15 s on one H100.", "HISS in our DFT code: both charges' relaxations, the points of both curves, and the searches for lower electronic states (160 atoms): 204 s on one H100.", "HISS relaxation of the perfect supercell, and band edges in the primitive cell, in our DFT code (160 atoms): 33 s on one H200.", "r²SCAN in our DFT code: both charges' relaxations, the points of both curves, and the searches for lower electronic states (160 atoms): 908 s on 32 vCPUs (AMD EPYC 9755).", "r²SCAN relaxation of the perfect supercell, and band edges in the primitive cell, in our DFT code (160 atoms): 17 s on 32 vCPUs (AMD EPYC)."]}